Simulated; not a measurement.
{"series": "Fe in the voids of amorphous Ta–Si–N with about 2.5 to 3 Ta to each Si", "what_changes": "the share of N", "about": "These values are gathered from the members' own records, and the series may have further members that aren't given here. A pair of members is compared in the methods that have both. The methods disagree on it if two put it in opposite orders, each by more than any stated margin, and it's otherwise too close to tell if one is within that margin. Signs are counted likewise. A percentage is null where the mean size is within the margin. Agreement between methods doesn't show that they're right.", "quantities": [{"quantity": "the mean solution energy of an extra atom that was put into a void, against its element, in eV", "methods_and_checks": ["Plane-wave PAW DFT, on paths that a learned potential proposed, in cells of 100 to 120 atoms that learned potentials quenched. The other methods are single points on them, and PBEsol's and RPBE's are scaled to their own volumes. This missed its check. It rests on three loose measurements of Cu's activation energy, with a mark of 25% on average. The last probably includes the energy of solution, and our mean top over the element is 58% under it. We found no value that we could use for amorphous Ta–N, Ta–Si–N, Ti–Si–N, W–N or a carbide. In 32 scored cases in metallic glasses the same barrier was on average 53% off, and too low in all. So these single hops' barriers and rates shouldn't be taken for those of long-range diffusion. No solution energy was checked. Sites differ, so in nitrides and carbides a case's mean solution energy has a standard error of about 0.24 eV (34% of its typical size), and its mean barrier one of 0.23 eV (18%). In other hosts those are 0.16 eV (26%) and 0.18 eV (16%)."], "members": [{"member": "amorphous Ta₇₅Si₂₅"}, {"member": "amorphous Ta₅₀Si₂₀N₃₀"}, {"member": "amorphous Ta₃₆Si₁₄N₅₀"}]}, {"quantity": "the mean barrier of the lowest single hop that was found from where it came to rest, in eV", "methods_and_checks": ["Plane-wave PAW DFT, on paths that a learned potential proposed, in cells of 100 to 120 atoms that learned potentials quenched. The other methods are single points on them, and PBEsol's and RPBE's are scaled to their own volumes. This missed its check. It rests on three loose measurements of Cu's activation energy, with a mark of 25% on average. The last probably includes the energy of solution, and our mean top over the element is 58% under it. We found no value that we could use for amorphous Ta–N, Ta–Si–N, Ti–Si–N, W–N or a carbide. In 32 scored cases in metallic glasses the same barrier was on average 53% off, and too low in all. So these single hops' barriers and rates shouldn't be taken for those of long-range diffusion. No solution energy was checked. Sites differ, so in nitrides and carbides a case's mean solution energy has a standard error of about 0.24 eV (34% of its typical size), and its mean barrier one of 0.23 eV (18%). In other hosts those are 0.16 eV (26%) and 0.18 eV (16%)."], "members": [{"member": "amorphous Ta₇₅Si₂₅"}, {"member": "amorphous Ta₅₀Si₂₀N₃₀"}, {"member": "amorphous Ta₃₆Si₁₄N₅₀"}]}, {"quantity": "the mean energy at that hop's top, against the guest's element, in eV", "methods_and_checks": ["Plane-wave PAW DFT, on paths that a learned potential proposed, in cells of 100 to 120 atoms that learned potentials quenched. The other methods are single points on them, and PBEsol's and RPBE's are scaled to their own volumes. This missed its check. It rests on three loose measurements of Cu's activation energy, with a mark of 25% on average. The last probably includes the energy of solution, and our mean top over the element is 58% under it. We found no value that we could use for amorphous Ta–N, Ta–Si–N, Ti–Si–N, W–N or a carbide. In 32 scored cases in metallic glasses the same barrier was on average 53% off, and too low in all. So these single hops' barriers and rates shouldn't be taken for those of long-range diffusion. No solution energy was checked. Sites differ, so in nitrides and carbides a case's mean solution energy has a standard error of about 0.24 eV (34% of its typical size), and its mean barrier one of 0.23 eV (18%). In other hosts those are 0.16 eV (26%) and 0.18 eV (16%)."], "members": [{"member": "amorphous Ta₇₅Si₂₅"}, {"member": "amorphous Ta₅₀Si₂₀N₃₀"}, {"member": "amorphous Ta₃₆Si₁₄N₅₀"}]}]}